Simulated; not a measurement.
{"formula": "PtSnGe", "space_group": "F-43m", "property": "Bader charges", "method": {"name": "r²SCAN, with Bader's analysis of the density", "program": "our DFT code", "known_error": "In our tests on over 100 crystals, our DFT code's and VASP's mean charges of an element differed by 0.01 e in the median, and by about 0.3 e at most, in perchlorates, where our DFT code's match a calculation with all the electrons."}, "notes": ["A Bader charge is not an oxidation state: in a salt it's usually smaller, and in an alloy it also counts how the atoms share the space.", "Our own script averages the atoms' charges, and gives any maximum of the density on a bond between two like atoms of a non-metal or metalloid to those atoms.", "Electrons between the atoms, as in an electride, count as an atom's unless the density has a maximum there.", "The values leave out spin–orbit coupling."], "values": {"mean_charges_e": {"Pt": -1.15, "Sn": 0.84, "Ge": 0.31}, "mean_basin_volumes_Å3": {"Pt": 23.4, "Sn": 19.7, "Ge": 18.4}}, "structure": {"cell": {"a": 6.267}, "sites": [["Pt", "4a", 0, 0, 0], ["Sn", "4c", 0.25, 0.25, 0.25], ["Ge", "4d", 0.75, 0.75, 0.75]], "relaxed_in": "r²SCAN", "starting_structure": "a calculated one from the Alexandria database"}, "ground_state": {"method": "r²SCAN", "program": "our DFT code", "energy_above_hull_meV_per_atom": 81, "magnetic_order": "none"}, "run_times": {"this_property": ["Our DFT code, r²SCAN single point with Bader charges (3 atoms, 15×15×15 k-mesh): 13 s on 4 vCPUs (AMD EPYC)."]}}